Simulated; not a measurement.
{"formula": "NaLiZn3O4", "space_group": "Cm", "property": "spin–orbit splittings at the band edges", "method": {"name": "r²SCAN with spin–orbit coupling", "program": "dft", "known_error": "In our tests on 11 semiconductors with no atom heavier than tellurium, r²SCAN's split-off energies were typically 5% under the measured ones (in Carrier and Wei, arXiv:cond-mat/0403409), while its gaps are usually too narrow, and its spin splittings have had only one test against measurement (Sakano et al., arXiv:1205.3005)."}, "notes": ["The bands, and so the gap, were made self-consistent with spin–orbit coupling, with no atom moved.", "The remaining notes are on the crystal's structure and ground state.", "The gap of an oxide of Zn, Cd, In or tetravalent Sn in r²SCAN is often half the real one."], "values": {"r²SCAN_gap_without_the_coupling_eV": 1.94, "r²SCAN_gap_with_the_coupling_eV": 1.93, "valence_top_at": "Γ", "conduction_bottom_at": "Γ", "valence_spin_splitting_meV": 0, "valence_spin_splitting_coefficient_α_eV_Å": 0.08, "conduction_spin_splitting_meV": 0, "conduction_spin_splitting_coefficient_α_eV_Å": "under 0.05"}, "structure": {"cell": {"a": 10.707, "b": 3.242, "c": 7.788, "beta": 130.87}, "sites": [["Na", "2a", 0, 0, 0], ["Li", "2a", 0.4339, 0, 0.6472], ["Zn", "2a", 0.1682, 0, 0.8072], ["Zn", "2a", 0.7015, 0, 0.4865], ["Zn", "2a", 0.8796, 0, 0.2458], ["O", "2a", 0.2722, 0, 0.6814], ["O", "2a", 0.4758, 0, 0.2124], ["O", "2a", 0.6535, 0, 0.9393], ["O", "2a", 0.9025, 0, 0.5111]], "relaxed_in": "r²SCAN", "starting_structure": "a calculated one, made by putting other elements into a structure from the Materials Project or the Crystallography Open Database and relaxing it with the learned potential PET-OMat"}, "ground_state": {"method": "r²SCAN", "program": "dft", "energy_above_hull_meV_per_atom": 10, "magnetic_order": "none"}, "notes_on_the_results": {"notes": ["Without the coupling, the valence edge at Γ has three levels within 206 meV. With it, the second pair of levels there lies 21 meV lower than the first, and the third 212 meV lower. The closest fit to one threefold level has a split-off energy of 26 meV. That doesn't count as a value, since unrelated levels can fit so small an energy by chance.", "Without the coupling, the conduction edge isn't a threefold level that lies clear of the other bands, so it gets no split-off energy.", "Spins at the valence edge: the band's two branches lie within 1 meV of each other. Near Γ they part by 2αk, with a linear coefficient α of 0.08 eV Å along [0 1 0], under 0.05 roughly along [0 0 1], and next to nothing at right angles to both. The spins keep mostly to one axis, roughly along [1 0 1]. Their component along it makes up 96% of their squared length, with each direction of k weighted by its splitting squared. But the spin–orbit field that splits the branches keeps less to one axis than the spins do, since they follow it more fully along some axes than along others. The field's share, which is the largest α² over the sum of α² along α's three principal axes, is 88%, and counts as the overall share. Rashba's pattern makes up 52% of the spins' squared length, with the same weights.", "Spins at the conduction edge: the band's two branches lie within 1 meV of each other. Near Γ they have no splitting that is linear in k, or one with a coefficient under 0.05 eV Å."]}, "run_times": {"this_property": ["r²SCAN+SOC single point with band energies (9 atoms, 108 k-points, with a search for the band edges over many further k-points): 21 s on 16 vCPUs (Intel Xeon)."]}}